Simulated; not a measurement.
{"formula": "SrSnTeO6", "space_group": "P312", "property": "lattice thermal conductivity", "of": {"temperature_K": 300}, "method": {"name": "the phonons' Boltzmann equation with three-phonon, four-phonon and isotope scattering, and wave-like tunnelling between branches, on forces from r²SCAN", "program": "The DFT code, phono3py 4.13 and FourPhonon 1.3, with our own scripts for the force constants", "known_error": "In our test of r²SCAN near 300 K on 44 crystals that are bonded in three dimensions, it lay typically 13% above single crystals' measured values and 50% above polycrystals', and one in ten was off by a factor of 2."}, "notes": ["The crystal is taken as perfectly ordered, and any mixing of its elements on one kind of site, as in a solid solution, would usually lower the conductivity, and greatly if their masses differ widely.", "The conductivity is a mean over directions, for the perfect lattice as it is at 0 K, whether or not that survives to this temperature.", "The force constants were fitted to the forces in 158 randomly displaced supercells, with Born charges found by perturbation theory with r²SCAN.", "The strongest bonds set the cubic forces' share, which says little of a loosely held atom.", "The carriers' medians are weighted by the heat that each mode carries, and that of the free path needn't be the product of the other two. These medians follow whichever modes still carry the heat, so more scattering can raise them.", "The carriers' speed along a direction is only its part that way, and the figures that name no direction are of the mean.", "Branches are counted from the lowest at each wavevector.", "The phonons' mesh has 1,331 wavevectors, and a listed mode's share of the heat is that of all its equivalent wavevectors together. The modes nearest Γ also stand for the longer waves that the mesh misses, so their shares, and those of the lowest frequencies, depend on the mesh.", "Tunnelling between branches is in the conductivity, and is left out of the shares of the heat and of the medians.", "The grains' walls are taken to scatter every phonon. The values by axis within one grain have the bulk crystal's tunnelling.", "Wavevectors q are in the reciprocal axes of the conventional cell.", "The values leave out spin–orbit coupling.", "The remaining notes are on the crystal's structure and ground state.", "The gap in r²SCAN is typically 20 to 30% too narrow, by our tests."], "values": {"conductivity_W_per_m_K": 8.1, "conductivity_by_axis_W_per_m_K": {"a": 10, "b": 10, "c": 4.4}, "isotopically_pure_conductivity_W_per_m_K": 8.2, "conductivity_in_100_nm_grains_W_per_m_K": 5.3, "conductivity_by_axis_within_one_100_nm_grain_W_per_m_K": {"a": 6.5, "b": 6.5, "c": 3.0}, "frequency_below_which_heat_is_carried_in_100_nm_grains_cm-1": {"50%": 79, "90%": 209}, "percent_of_heat_by_the_lowest_three_branches_in_100_nm_grains": 76, "lattice_thermal_diffusivity_mm2_per_s": 3.8, "isochoric_heat_capacity_MJ_per_m3_K": 2.12, "heat_carriers": {"median_free_path_nm": 36, "median_speed_km_per_s": 2.7, "median_lifetime_ps": 14, "percent_of_heat_capacity_that_carries_half_the_heat": 1.6}, "heat_carriers_along_the_best_direction": {"median_speed_km_per_s": 2.3, "median_lifetime_ps": 14, "percent_of_heat_capacity_that_carries_half_the_heat": 0.98}, "heat_carriers_along_the_worst_direction": {"median_speed_km_per_s": 1.6, "median_lifetime_ps": 15, "percent_of_heat_capacity_that_carries_half_the_heat": 0.89}, "frequency_below_which_heat_is_carried_cm-1": {"50%": 70, "90%": 167}, "percent_of_heat_by_frequency_cm-1": {"0 to 50": 32, "50 to 100": 47, "100 to 150": 10, "150 to 200": 5, "200 to 250": 1, "250 to 300": 3, "over 300": 3}, "percent_of_heat_by_branch": {"1": 21, "2": 26, "3": 36, "4": 2, "5": 1, "6": 1, "7 to 27": 13}, "modes_that_carry_the_most_heat": [{"branch": 3, "at": "q = (1/11, 0, 0)", "equivalent_wavevectors": 6, "frequency_cm-1": 42, "speed_km_per_s": 6.4, "lifetime_ps": 57, "percent_of_heat": 7.6}, {"branch": 3, "at": "q = (1/11, 0, 1/11)", "equivalent_wavevectors": 12, "frequency_cm-1": 48, "speed_km_per_s": 5.8, "lifetime_ps": 19, "percent_of_heat": 3.5}, {"branch": 3, "at": "q = (2/11, 0, 1/11)", "equivalent_wavevectors": 12, "frequency_cm-1": 85, "speed_km_per_s": 5.7, "lifetime_ps": 18, "percent_of_heat": 2.5}, {"branch": 2, "at": "q = (1/11, 0, 1/11)", "equivalent_wavevectors": 12, "frequency_cm-1": 26, "speed_km_per_s": 3.4, "lifetime_ps": 39, "percent_of_heat": 2.4}, {"branch": 1, "at": "q = (1/11, 0, 1/11)", "equivalent_wavevectors": 12, "frequency_cm-1": 25, "speed_km_per_s": 2.9, "lifetime_ps": 46, "percent_of_heat": 2.2}, {"branch": 3, "at": "q = (1/11, 1/11, 0)", "equivalent_wavevectors": 6, "frequency_cm-1": 72, "speed_km_per_s": 6.1, "lifetime_ps": 22, "percent_of_heat": 1.9}, {"branch": 3, "at": "q = (2/11, 0, 0)", "equivalent_wavevectors": 6, "frequency_cm-1": 83, "speed_km_per_s": 6.0, "lifetime_ps": 24, "percent_of_heat": 1.9}, {"branch": 3, "at": "q = (0, 0, 1/11)", "equivalent_wavevectors": 2, "frequency_cm-1": 25, "speed_km_per_s": 4.3, "lifetime_ps": 82, "percent_of_heat": 1.5}], "heat_capacity_weighted_anharmonic_linewidth_percent_of_frequency": 1.0, "cubic_forces_at_classical_thermal_displacements_percent_of_harmonic": 13, "four_phonon_percent_of_heat_carrying_phonons_scattering": 5, "tunnelling_percent_of_conductivity": 2}, "structure": {"cell": {"a": 5.319, "c": 5.368}, "sites": [["Sr", "1a", 0, 0, 0], ["Sn", "1d", "1/3", "2/3", 0.5], ["Te", "1f", "2/3", "1/3", 0.5], ["O", "6l", 0.3847, 0.0186, 0.705]], "relaxed_in": "r²SCAN", "starting_structure": "a calculated one, made by putting other elements into a structure from the Materials Project or the Crystallography Open Database and relaxing it with the learned potential PET-OMat"}, "ground_state": {"method": "r²SCAN", "program": "dft", "energy_above_hull_meV_per_atom": 0, "magnetic_order": "none"}, "notes_on_the_results": {"notes": ["The conductivity would be 5% higher without four-phonon scattering, and 1% higher in the relaxation-time approximation.", "Our own correction for the longest sound waves, which phono3py's mesh samples poorly, gives 9% of the conductivity.", "By the fitted force constants, the lowest optical mode at Γ is 127 cm⁻¹, moving the atoms mostly perpendicular to c, with 79% of its kinetic energy on Sr; and the lowest mode of the waves that double the cell, at L, is 52 cm⁻¹, moving the atoms mostly perpendicular to c, with 42% of its kinetic energy on Sr, 24% on Sn, 18% on Te and 16% on O.", "A separate calculation of its harmonic spectrum, by frozen waves, found no imaginary mode at its own wavevectors."]}, "run_times": {"this_property": ["Drawing of randomly displaced supercells: 2 s on 4 vCPUs (AMD EPYC).", "r²SCAN single point, 160 runs: from 8 s (27 atoms, 2×2×2 k-mesh) to 27 s (45 atoms, 9 k-points) on 4 vCPUs (AMD EPYC), summing to 48 min.", "r²SCAN single point, 2 runs (45 atoms, 12 k-points): 9 to 14 s each on 16 vCPUs (AMD EPYC).", "r²SCAN DFPT permittivity and Born charges with their ground state (9 atoms, 81 k-points, further k-points of its own for the field's response): 18 s on 4 vCPUs (AMD EPYC 9R45).", "phono3py and FourPhonon, phonon Boltzmann transport with three-phonon scattering and randomly sampled four-phonon processes, after a fit of force constants to given forces (9 atoms, 1,331 three-phonon q-points): 4.0 min on 16 vCPUs (AMD EPYC).", "Together these used 4.4 vCPU-hours."]}}